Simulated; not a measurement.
{"formula": "MgHf6In", "space_group": "P4/mmm", "property": "Bader charges", "method": {"name": "r²SCAN, with Bader's analysis of the density", "program": "our DFT code", "known_error": "In our tests on over 100 crystals, our DFT code's and VASP's mean charges of an element differed by 0.01 e in the median, and by about 0.3 e at most, in perchlorates, where our DFT code's match a calculation with all the electrons."}, "notes": ["Sites are numbered by element in the order of the structure's list, and are given only where an element's atoms differ by 0.05 e or more.", "A Bader charge is not an oxidation state: in a salt it's usually smaller, and in an alloy it also counts how the atoms share the space.", "Our own script averages the atoms' charges, and gives any maximum of the density on a bond between two like atoms of a non-metal or metalloid to those atoms.", "Electrons between the atoms, as in an electride, count as an atom's unless the density has a maximum there.", "The values leave out spin–orbit coupling."], "structure": {"cell": {"a": 4.416, "c": 8.831}, "sites": [["Mg", "1a", 0, 0, 0], ["Hf", "1c", 0.5, 0.5, 0], ["Hf", "1d", 0.5, 0.5, 0.5], ["Hf", "4i", 0, 0.5, 0.25], ["In", "1b", 0, 0, 0.5]], "relaxed_in": "r²SCAN", "starting_structure": "a calculated one from the Alexandria database"}, "values": {"mean_charges_e": {"Mg": 1.48, "Hf": -0.03, "In": -1.29}, "charges_of_unlike_sites_e": {"Hf1": -0.39, "Hf2": 0.38, "Hf3": -0.05}, "mean_basin_volumes_Å3": {"Mg": 6.1, "Hf": 23.3, "In": 26.2}}, "ground_state": {"method": "r²SCAN", "program": "our DFT code", "energy_above_hull_meV_per_atom": 51, "magnetic_order": "none"}, "run_times": {"this_property": ["Our DFT code, r²SCAN single point with Bader charges (8 atoms, 512 k-points): 64 s on 4 vCPUs (Intel Xeon)."]}}